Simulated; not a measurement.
{"formula": "LaSnTe3", "space_group": "C2/m", "property": "refractive index and optical absorption", "method": {"name": "r²SCAN with spin–orbit coupling, by independent particles, with the shift that would give HSE06's gap without the coupling, and without excitons, local fields or phonons", "program": "dft", "known_error": "In our tests it missed 15 measured gaps of compounds of Tl, Pb or Bi by 0.4 eV on average, mostly too low, and eight refractive indices were 4% too high."}, "notes": ["Each transition is smeared by 0.1 eV, which limits how well an onset is placed.", "Local fields, which are strong in a molecule or a molecular ion, would lower the index most along its bonds, and can halve the birefringence. r²SCAN misplaces the f levels of La, so the transitions from or to them are unreliable."], "caution": "The crystal's structure or ground state is in some doubt; see the notes after the results.", "structure": {"cell": {"a": 18.553, "b": 4.657, "c": 8.512, "beta": 105.06}, "sites": [["La", "4i", 0.2213, 0, 0.2481], ["Sn", "4i", 0.4577, 0, 0.2993], ["Te", "4i", 0.0336, 0, 0.1686], ["Te", "4i", 0.1611, 0, 0.5731], ["Te", "4i", 0.3375, 0, 0.0135]], "relaxed_in": "r²SCAN+rVV10", "starting_structure": "a calculated one from the Alexandria database"}, "values": {"refractive_index_at_long_wavelengths": 3.61, "electronic_permittivity": 13.1, "refractive_index_at_589_nm": 4.52, "refractive_index_at_589_nm_by_polarisation": {"at 24° from a": 4.26, "along b": 4.25, "at 39° from c": 5.1}, "birefringence_at_long_wavelengths": 0.727, "birefringence_at_589_nm": 0.851, "abbe_number": null, "onset_of_direct_absorption_at_1_per_μm_eV": 0.97, "onset_above_band_gap_eV": 0.64, "onset_of_direct_absorption_at_10_per_μm_eV": 1.7, "direct_absorption_at_589_nm_per_μm": 27, "efficiency_of_an_ideal_solar_cell_0.5_μm_thick_by_direct_absorption_percent": 4.6}, "ground_state": {"method": "r²SCAN+rVV10", "program": "dft", "energy_above_hull_meV_per_atom": 111, "magnetic_order": "none"}, "notes_on_the_results": {"notes": ["Every transition is moved up by 0.22 eV, which without the coupling would make the least direct gap 0.52 eV, as in HSE06. The coupling narrows r²SCAN's least direct gap by 0.03 eV, to 0.27 eV, which the shift makes 0.49 eV. It narrows r²SCAN's band gap by 0.04 eV, and the same change turns the 0.37 eV in HSE06 into 0.33 eV.", "Direct absorption that is under 1 per μm, but can still matter in a thick piece, begins at the least direct gap of 0.49 eV.", "Some polarisation reaches 1 per μm at 0.57 eV, and at 1.42 eV all of them do, a spread of 0.85 eV. The first polarisation lies at 52° from c and the last along b, 90° apart. In between, the strongest absorption falls back to 1.3 per μm, at 0.86 eV.", "Up to 7 eV, the mean ε₂, smoothed by 0.1 eV, has a peak of 17 at 2.7 eV.", "Light of 589 nm lies above the direct gap, so the index there is the real part of a complex one, which we haven't tested and which can change fast with the wavelength. The mean index doesn't rise from 656 nm to 486, where it is 4.49 and 4.16, so it has no Abbe number.", "Sunlight (AM1.5G) offers 68.4 mA/cm² above the band gap of 0.33 eV, of which a film 500 nm thick on a mirror, with no reflection at its front, absorbs 52.9 by direct transitions. With only the radiative loss of a perfect absorber with that gap, a film's efficiency would be 4.6%.", "Without the coupling, by the same functional and shift, absorption would reach 1 per μm at 1.18 eV, which is 0.81 eV above its band gap of 0.37 eV; the spread between polarisations would be 0.91 eV; at 589 nm the absorption would be 27 per μm and the index 4.60; a film's efficiency would be 5.9%.", "The onsets share the error of HSE06's gap. In our tests on 27 semiconductors to which it gave under 1 eV, HSE06 missed the measured gap by 0.2 eV on average.", "The remaining notes are on the crystal's structure and ground state.", "In r²SCAN+rVV10, a gap as narrow as this crystal's is often half the real one, or less."]}, "run_times": {"this_property": ["r²SCAN single point, 2 runs (10 atoms): 10 s (24 k-points) and 22 s (135 k-points) on 4 vCPUs (AMD EPYC).", "r²SCAN single point with band energies, 2 runs (10 atoms, 80 k-points): 11 s (bands at 37 k-points) and 17 s (bands at 148 k-points) on 16 vCPUs (AMD EPYC).", "r²SCAN single point with band energies (10 atoms, 80 k-points, bands at 15 k-points): 21 s on 4 vCPUs (AMD EPYC).", "HSE06 single point with band energies, 2 runs (10 atoms, 48 k-points): 27 s (bands at 5 k-points) and 32 s (bands at 3 k-points) on 16 vCPUs (AMD EPYC).", "r²SCAN+SOC single point with band energies (10 atoms, 48 k-points, with a search for the band edges over many further k-points): 20 s on 16 vCPUs (AMD EPYC).", "r²SCAN+SOC ground state and band symmetries (10 atoms, 144 k-points): 3.0 min on 16 vCPUs (AMD EPYC).", "r²SCAN+SOC single point with independent-particle optics (10 atoms, 96 k-points, 768-point k-mesh for the optics, 316 bands): 9.7 min on 16 vCPUs (AMD EPYC).", "r²SCAN single point with independent-particle optics (10 atoms, 96 k-points, 768-point k-mesh for the optics, 158 bands): 58 s on 16 vCPUs (AMD EPYC).", "r²SCAN single point with independent-particle optics (10 atoms, 96 k-points, 158 bands, k·p interpolation between the k-points): 2.0 min on 4 vCPUs (AMD EPYC).", "Together these used 4.3 vCPU-hours."]}}